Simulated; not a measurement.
{"property": "core-level binding energies and their shifts (XPS)", "surface": "β-Si₃N₄(0001) with 6.0 NH₂ and 6.0 NH per nm²", "species": "What this step leaves on the surface.", "step": "Next cycle's ligand exchange, on β-Si₃N₄(0001) with 6.0 NH₂ and 6.0 NH per nm²: first HfCl₄ binds at N–H and loses Cl as HCl; then NH₃ replaces the grafted group's Cl with NH₂, releasing HCl (three times); and in this step SiH₂I₂ binds at the grafted group's N–H and loses I as HI", "equation": "Hf–N–H* + SiH₂I₂ → Hf–N–SiH₂I* + HI", "notation": "A star marks what is bound to the surface. The atoms before a grafted atom count the surface's hydrogens that its ligands have taken, and it may be bonded to more.", "molecules": ["HfCl₄, hafnium tetrachloride", "NH₃, ammonia", "SiH₂I₂, diiodosilane", "HI, hydrogen iodide"], "structure_from": "r²SCAN+rVV10 in our DFT code relaxed it, after a search with a learned potential. Nothing here shows that the step occurs, and the product may have lower forms.", "series": ["Core levels after a step on β-Si₃N₄(0001) with 6.0 NH₂ and 6.0 NH per nm²: first HfCl₄ binds at N–H and loses Cl as HCl; then NH₃ replaces the grafted group's Cl with NH₂, releasing HCl (three times); and in this step SiH₂L₂ binds at the grafted group's N–H and loses L as HL, changing the ligand L", "Core levels after a step on β-Si₃N₄(0001) with 6.0 NH₂ and 6.0 NH per nm², at a grafted M–NH₂: SiH₂I₂ binds at N–H and loses I as HI, changing the hydroxide or amide that is grafted beneath"], "slab": "The slab was cut from the bulk crystal, with five atomic planes. Its lowest layers are held at the bulk's places, and their cut bonds are capped with H. Its top was annealed with the learned potential PET-MAD-S 1.6, and r²SCAN+rVV10 then chose among several forms. Here its cell has 46 Si, 72 N, 51 H, Hf and I in all, on 1.50 nm², which makes 0.67 of the added species per nm². The crystal's own narrow channels run straight through the slab, to its held back.", "definition": "A binding energy is the energy that takes one electron out of that atom's core shell, with the other electrons relaxed and the nuclei held, as in the main line of an X-ray photoelectron spectrum (XPS). It counts from the clean face's vacuum level, with the substrate's own lines held where they are on the clean face, as spectra are aligned in practice. A measured spectrum counts from the sample's Fermi level, and so lies several eV lower, so it's the distances between the lines here, the substrate's included, that compare with one. A shift is this line less the other, so that a positive one is a higher binding energy. Its initial-state part is the change in the depth of the shell's Kohn–Sham level without a hole, and its final-state part is the rest, which is negative where the hole is better screened. Satellites, multiplets and vibrations are left out.", "method": "Plane-wave PAW DFT in VASP 6.6.1, in r²SCAN, HSE06 and PBEsol, all on that one structure, with a cutoff of 450 eV, real-space projectors, Gaussian smearing of 0.05 eV, the Γ point, and the Coulomb kernel cut off across the vacuum. The PAW files are Si_GW, N_GW, H, Hf_sv_GW and I. Each energy is the difference of two self-consistent total energies, with and without the hole (ΔSCF). The hole is spherical and has no spin, and the rest of the core is frozen. The runs have no spin. The electron leaves the slab. Our own classical correction turns the thin slab, with a hole in every cell, into a thick solid with one hole. It treats the hole as a charge in a layered dielectric (after Komsa and Pasquarello, Phys. Rev. Lett. 110, 095505, 2013), whose permittivity is the slab's own answer to a field in r²SCAN. With a hole the bands' fillings are held, with few or no empty bands, so VASP's warnings of too few bands and of their order are expected. The energy is minimised until a step gains under 3 meV, or for at most 16 steps (twice, if those still gain over 30), in PBEsol from the ground state's orbitals, and then in each other functional from the last one's. That aims at the state which grows out of the ground state, though where the hole pulls an empty level down, electrons can drift into it. Charges are Bader's, from critic2, and count the hole's own. They're only a rough guide to a shift, since a hole makes its atom's basin swell, and the border between two atoms of one element moves easily. So a species' gain of Bader electrons overstates what the hole draws from the slab, most of all where its atom is bonded to the surface. A bond here is a distance within about 0.4 Å of the sum of two covalent radii. For H that is 0.3 Å, so a line's fragment may be named without an H that bridges to the surface.", "scale": "The calculation gives only differences, so each functional is made to match one measured line of each element, which no shift depends on: Hf 4f7/2 at 14.2 eV from the Fermi level in hafnium (as given by the X-Ray Data Booklet), with HSE06 made to match r²SCAN on HfCl4 gas instead; Si 2p3/2 at 107.1 eV in SiH4 gas (our estimate from the 107.3 eV that Ozaki et al., 2016 give for Si 2p, which we take for the doublet's centre); I 3d5/2 at 627.56 eV in HI gas (as given by Beach, 1985); N 1s at 405.52 eV in NH3 gas (as given by Jana and Herbert, 2023). ", "known_errors": "Our lab check was on OH, water and small molecules on oxides, half of them on TiO₂. r²SCAN missed 14 measured shifts between two lines of one element in one sample by 0.30 eV on average, or 11% of their mean size (HSE06 by 0.31 eV and PBEsol by 0.29 eV), and by 1.1 at most, and had the right sign in 14 of the 14 of 0.2 eV or more. It missed 4 distances between lines of unlike elements by 0.34 eV on average, or 0.16% (HSE06 by 0.26 eV and PBEsol by 0.53 eV), and by 0.5 at most. That met our own marks. It had no case like this one, with such a species on this sort of substrate, so these values' errors may be larger. A transition metal's own line in a compound is less sure: r²SCAN missed 6 measured shifts of Ti, Cr, Fe and Co between gases by 0.45 eV on average, or 18% (HSE06 by 0.30 eV). The scale of Hf is set in a metallic crystal, and carries over to other materials less well. On such scales r²SCAN's binding energies of gases were off from measurements by -0.1 to +0.1 eV for Sn, -1.2 to -0.3 eV for Ti, -1.1 to -0.3 eV for Cr, +0.3 to +0.4 eV for Fe and +0.2 to +0.9 eV for Co (at most 0.3%), and no other element was tested. A distance between such a line and another element's has that error too, and shifts between like compounds should be surer. On the molecules by which we chose the PAW files, r²SCAN's shifts differed on average from those of all-electron PySCF, whose whole core relaxes, by 0.04 eV for Hf (2%; 3 molecules; 0.25 eV in the final-state part alone), 0.18 eV for Si (7%; 6 molecules; 0.11 eV in the final-state part alone), 0.05 eV for I (1%; 3 molecules; 0.32 eV in the final-state part alone) and 0.04 eV for N (1%; 8 molecules; 0.02 eV in the final-state part alone). In tests on a few insulators and semiconductors, a line moved by 0.03 eV on average and 0.16 at most with the holes twice as far apart, at the same coverage (21 holes, in PBEsol); by 0.03 eV on average and 0.10 at most with a thicker slab (9 holes, in PBEsol); by 0.01 eV on average and 0.08 at most with a finer k-mesh (15 holes, in PBEsol); by 0.03 eV on average and 0.13 at most with a cutoff of 600 eV and exact projectors (9 holes, in r²SCAN). Between our thin slabs of one compound, the distance of the substrate's own lines from each other varies by up to about 0.4 eV (0.7 in SrTiO₃). No shift of a surface species from a free molecule was checked against measurements, and such a one also has the error of the face's vacuum level. The lines are for this coverage, and include the field of the species in the other cells. In three PBEsol tests outside metals, a quarter of the coverage moved a line by 0.14 to 0.37 eV, or 14 to 27% of the species' change to the vacuum level. A line also depends on its structure: bonds 0.02 Å shorter moved one molecule's Hf 4f by 0.22 eV.", "substrate": {"about": "Its own lines are of a hole on one atom near the clean slab's middle, which is only 4 Å under its outermost atoms, moved by their initial-state shifts to the mean of that element's atoms there.", "binding_energy_eV": {"Si 2p3/2": {"r²SCAN": 104.67, "HSE06": 104.68, "PBEsol": 104.55}, "N 1s": {"r²SCAN": 400.42, "HSE06": 400.44, "PBEsol": 400.55}}, "standard_deviation_of_those_atoms'_levels_in_r²SCAN_eV": {"Si": 0.05, "N": 0.1}, "electronic_permittivity_in_the_slab's_middle_in_r²SCAN": 4.1, "change_of_the_vacuum_level_from_the_clean_face's_in_r²SCAN_eV": 0.87}, "lines": [{"line": "Hf 4f7/2", "atom": "Hf1", "which_is": "Hf in H7HfIN3Si, bonded to 3 N, and to 4 N of the surface", "atoms_like_it_with_itself": 1, "bond_lengths_ang": {"N": [2.12, 2.13, 2.15], "surface N": [2.16, 2.33, 2.5, 2.76]}, "height_over_the_clean_face's_outermost_heavy_atom_ang": 0.7, "binding_energy_eV": {"r²SCAN": 19.36, "HSE06": 19.31, "PBEsol": 19.0}, "shifts": [{"from": "free HfCl4's Hf bonded to 4 Cl", "eV": {"r²SCAN": -4.91, "HSE06": -4.96, "PBEsol": -4.89}, "initial-state_part_in_r²SCAN_eV": -3.68, "final-state_part_in_r²SCAN_eV": -1.23}], "in_r²SCAN": {"bader_charge_without_and_with_the_hole_e": [2.51, 2.55], "species'_gain_of_bader_electrons_with_the_hole": 0.46, "correction_for_the_hole's_images_already_included_eV": 2.24}}, {"line": "Si 2p3/2", "atom": "Si2", "which_is": "Si in H7HfIN3Si, bonded to 2 H, N and I", "atoms_like_it_with_itself": 1, "bond_lengths_ang": {"H": [1.47, 1.49], "N": [1.68], "I": [2.55]}, "height_over_the_clean_face's_outermost_heavy_atom_ang": 3.2, "binding_energy_eV": {"r²SCAN": 104.98, "HSE06": 105.06, "PBEsol": 104.91}, "shifts": [{"from": "the substrate's own line", "eV": {"r²SCAN": 0.31, "HSE06": 0.38, "PBEsol": 0.36}, "initial-state_part_in_r²SCAN_eV": 0.05, "final-state_part_in_r²SCAN_eV": 0.26}, {"from": "free SiH2I2's Si bonded to 2 H and 2 I", "eV": {"r²SCAN": -3.05, "HSE06": -3.02, "PBEsol": -3.06}, "initial-state_part_in_r²SCAN_eV": -2.35, "final-state_part_in_r²SCAN_eV": -0.7}], "in_r²SCAN": {"bader_charge_without_and_with_the_hole_e": [2.62, 1.84], "species'_gain_of_bader_electrons_with_the_hole": 0.15, "correction_for_the_hole's_images_already_included_eV": 2.51}}, {"line": "I 3d5/2", "atom": "I3", "which_is": "I in H7HfIN3Si, bonded to Si", "atoms_like_it_with_itself": 1, "bond_lengths_ang": {"Si": [2.55]}, "height_over_the_clean_face's_outermost_heavy_atom_ang": 2.9, "binding_energy_eV": {"r²SCAN": 623.95, "HSE06": 623.95, "PBEsol": 623.95}, "shifts": [{"from": "free SiH2I2's I bonded to Si", "eV": {"r²SCAN": -2.69, "HSE06": -2.69, "PBEsol": -2.7}, "initial-state_part_in_r²SCAN_eV": -1.68, "final-state_part_in_r²SCAN_eV": -1.01}], "in_r²SCAN": {"bader_charge_without_and_with_the_hole_e": [-0.64, 0.08], "species'_gain_of_bader_electrons_with_the_hole": 0.12, "correction_for_the_hole's_images_already_included_eV": 2.51}}, {"line": "N 1s", "atom": "N4", "which_is": "N in H7HfIN3Si, bonded to 2 H and Hf", "atoms_like_it_with_itself": 2, "bond_lengths_ang": {"H": [1.01, 1.01], "Hf": [2.13]}, "hydrogen_bonds": ["accepted from N, 2.14 Å from the H"], "height_over_the_clean_face's_outermost_heavy_atom_ang": 2.2, "binding_energy_eV": {"r²SCAN": 400.78, "HSE06": 400.77, "PBEsol": 400.87}, "shifts": [{"from": "the substrate's own line", "eV": {"r²SCAN": 0.36, "HSE06": 0.34, "PBEsol": 0.32}, "initial-state_part_in_r²SCAN_eV": -0.3, "final-state_part_in_r²SCAN_eV": 0.66}, {"from": "free NH3's N bonded to 3 H", "eV": {"r²SCAN": -4.74, "HSE06": -4.75, "PBEsol": -4.65}, "initial-state_part_in_r²SCAN_eV": -2.02, "final-state_part_in_r²SCAN_eV": -2.72}], "in_r²SCAN": {"bader_charge_without_and_with_the_hole_e": [-1.39, -1.28], "species'_gain_of_bader_electrons_with_the_hole": 0.21, "range_of_the_like_atoms'_initial-state_shifts_from_this_one_eV": [0.0, 0.34], "correction_for_the_hole's_images_already_included_eV": 2.38}}, {"line": "N 1s", "atom": "N5", "which_is": "N in H7HfIN3Si, bonded to H, Si and Hf", "atoms_like_it_with_itself": 1, "bond_lengths_ang": {"H": [1.01], "Si": [1.68], "Hf": [2.15]}, "height_over_the_clean_face's_outermost_heavy_atom_ang": 1.8, "binding_energy_eV": {"r²SCAN": 400.87, "HSE06": 400.91, "PBEsol": 400.99}, "shifts": [{"from": "the substrate's own line", "eV": {"r²SCAN": 0.45, "HSE06": 0.47, "PBEsol": 0.44}, "initial-state_part_in_r²SCAN_eV": 0.19, "final-state_part_in_r²SCAN_eV": 0.26}, {"from": "free NH3's N bonded to 3 H", "eV": {"r²SCAN": -4.65, "HSE06": -4.61, "PBEsol": -4.53}, "initial-state_part_in_r²SCAN_eV": -1.52, "final-state_part_in_r²SCAN_eV": -3.13}], "in_r²SCAN": {"bader_charge_without_and_with_the_hole_e": [-1.76, -1.46], "species'_gain_of_bader_electrons_with_the_hole": 0.17, "correction_for_the_hole's_images_already_included_eV": 2.38}}, {"line": "N 1s", "atom": "N6", "which_is": "surface N bonded to 2 H and Si, and to Hf of the species", "atoms_like_it_with_itself": 1, "bond_lengths_ang": {"H": [1.01, 1.02], "Si": [1.73], "species Hf": [2.76]}, "hydrogen_bonds": ["donated to N, 2.14 Å from the H"], "height_over_the_clean_face's_outermost_heavy_atom_ang": 0.0, "binding_energy_eV": {"r²SCAN": 401.76, "HSE06": 401.78, "PBEsol": 401.76}, "shifts": [{"from": "the substrate's own line", "eV": {"r²SCAN": 1.34, "HSE06": 1.34, "PBEsol": 1.21}, "initial-state_part_in_r²SCAN_eV": 0.65, "final-state_part_in_r²SCAN_eV": 0.69}], "in_r²SCAN": {"bader_charge_without_and_with_the_hole_e": [-1.66, -1.45], "correction_for_the_hole's_images_already_included_eV": 2.15}}, {"line": "N 1s", "atom": "N7", "which_is": "surface N bonded to 2 H and Si, and to Hf of the species", "atoms_like_it_with_itself": 2, "bond_lengths_ang": {"H": [1.01, 1.01], "Si": [1.74], "species Hf": [2.5]}, "hydrogen_bonds": ["donated to N, 2.30 Å from the H"], "height_over_the_clean_face's_outermost_heavy_atom_ang": 0.1, "binding_energy_eV": {"r²SCAN": 402.13, "HSE06": 402.16, "PBEsol": 402.13}, "shifts": [{"from": "the substrate's own line", "eV": {"r²SCAN": 1.71, "HSE06": 1.73, "PBEsol": 1.58}, "initial-state_part_in_r²SCAN_eV": 1.06, "final-state_part_in_r²SCAN_eV": 0.65}], "in_r²SCAN": {"bader_charge_without_and_with_the_hole_e": [-1.63, -1.45], "range_of_the_like_atoms'_initial-state_shifts_from_this_one_eV": [0.0, 0.2], "correction_for_the_hole's_images_already_included_eV": 2.18}}, {"line": "N 1s", "atom": "N8", "which_is": "surface N bonded to 2 Si, and to Hf of the species", "atoms_like_it_with_itself": 1, "bond_lengths_ang": {"Si": [1.69, 1.69], "species Hf": [2.16]}, "height_over_the_clean_face's_outermost_heavy_atom_ang": -1.4, "binding_energy_eV": {"r²SCAN": 399.6, "HSE06": 399.63, "PBEsol": 399.79}, "shifts": [{"from": "the substrate's own line", "eV": {"r²SCAN": -0.82, "HSE06": -0.81, "PBEsol": -0.77}, "initial-state_part_in_r²SCAN_eV": -0.69, "final-state_part_in_r²SCAN_eV": -0.13}], "in_r²SCAN": {"bader_charge_without_and_with_the_hole_e": [-2.16, -1.64], "correction_for_the_hole's_images_already_included_eV": 2.07}}], "agreement_of_the_functionals": {"shifts_whose_sign_they_agree_on": 11, "shifts_whose_sign_they_disagree_on": 0, "their_mean_span": "0.08 eV, or 3% of the shifts' mean size"}, "clean_face's_top_atoms'_binding_energies_in_r²SCAN_eV": ["N bonded to 2 H and Si, 0.0 Å deep: 402.16", "Si bonded to 4 N, 1.4 Å deep: 104.83", "N bonded to H and 2 Si, 1.5 Å deep: 400.95", "N bonded to 3 Si, 1.2 Å deep: 400.59", "Si bonded to 4 N, 2.9 Å deep: 104.71", "N bonded to 3 Si, 2.9 Å deep: 400.64"], "structure": {"about": "In Å, with z along the outward normal. The atoms with lines are numbered, and the rest of the species and the slab's nearest atoms follow.", "cell_ang": [[13.158, 0.0, 0.0], [-6.579, 11.395, 0.0], [0.0, 0.0, 23.0]], "atoms": ["Hf1 0.00 0.00 0.00", "Si2 0.68 -2.32 2.52", "I3 3.12 -2.99 2.21", "N4 1.26 0.74 1.55", "N5 -0.10 -1.84 1.11", "N6 0.71 2.59 -0.65", "N7 2.24 -0.91 -0.61", "N8 0.31 -0.07 -2.14", "N -1.56 1.27 0.66", "H -2.39 0.87 1.09", "H -1.31 2.08 1.23", "H -0.56 -2.62 0.66", "H 0.85 1.12 2.40", "H 2.16 0.37 1.80", "H 0.77 -1.30 3.58", "H 0.12 -3.58 3.06", "H 3.02 -0.61 -0.03", "H 2.15 -1.91 -0.54", "H 0.05 3.32 -0.45", "H 1.27 2.38 0.18", "Si -0.66 -0.01 -3.52", "Si 1.99 -0.19 -2.18", "Si 1.63 2.72 -2.11", "H -0.03 -4.22 -0.57", "H -2.33 -1.51 0.07", "H -3.26 2.46 -0.35", "N -1.90 -1.11 -0.76", "H -2.51 -0.31 -1.00", "H -1.68 3.19 -1.39", "N 2.69 1.37 -2.01", "H 4.88 -0.59 -1.42", "N 2.49 -1.04 -3.60", "N -1.72 -1.39 -3.58", "N -1.71 1.37 -3.48", "N 0.27 -0.03 -5.01", "N 2.64 4.10 -2.17", "N 0.70 2.77 -3.56", "N 0.64 -4.96 -0.68", "N -1.51 3.82 -2.17", "H 3.40 -3.51 -1.47"]}, "run_times": ["the ground state of a slab in VASP, in PBEsol and then r²SCAN and then HSE06, with its answer to a field (171 atoms): 2,595 s on 16 vCPUs (AMD EPYC).", "a core hole of a slab in VASP, in PBEsol and then r²SCAN and then HSE06, 8 runs (171 atoms): 1,108 to 1,501 s each on 16 vCPUs (AMD EPYC, Intel Xeon)."]}